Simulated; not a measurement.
{"formula": "Al(OH)2I·2H2O", "space_group": "C2/c", "property": "refractive index and optical absorption", "method": {"name": "r²SCAN+rVV10 by independent particles, moved to HSE06's gap, without excitons, local fields, phonons or spin–orbit coupling", "program": "dft", "known_error": "In our tests on 54 crystals with direct gaps over 1.2 eV, it missed the refractive index measured below the gap by 3% on average, while Abbe numbers were about a quarter too high, and absorption near the edge was often only half the measured."}, "notes": ["Local fields would lower the index and the absorption most for light polarised perpendicular to its chains. If p, d or f levels of I form a band edge, spin–orbit coupling mixes them, which can shrink the spread between polarisations.", "The remaining notes are on the crystal's structure and ground state.", "The gap in r²SCAN+rVV10 is typically 20 to 30% too narrow, by our tests.", "With spin–orbit coupling a gap in r²SCAN+rVV10 is usually too narrow, so it needn't be nearer the real one than the gap without."], "caution": "Some of these results are doubtful; see the notes after them.", "structure": {"cell": {"a": 9.546, "b": 13.448, "c": 5.171, "beta": 121.73}, "sites": [["Al", "4e", 0, 0.0489, 0.25], ["O", "8f", 0.122, 0.0396, 0.6691], ["O", "8f", 0.1388, 0.1605, 0.2744], ["H", "8f", 0.0899, 0.2127, 0.1188], ["H", "8f", 0.2239, 0.0721, 0.8126], ["H", "8f", 0.2455, 0.1457, 0.2998], ["I", "4e", 0, 0.6468, 0.25]], "relaxed_in": "r²SCAN+rVV10", "starting_structure": "a measured one from the Crystallography Open Database"}, "values": {"refractive_index_at_long_wavelengths": 1.66, "electronic_permittivity": 2.74, "refractive_index_at_589_nm": 1.68, "refractive_index_at_589_nm_by_polarisation": {"along b": 1.66, "at 4° from c": 1.66, "nearly perpendicular to the bc plane": 1.72}, "birefringence_at_long_wavelengths": 0.058, "birefringence_at_589_nm": 0.061, "abbe_number": 37, "onset_of_direct_absorption_at_1_per_μm_eV": 5.6, "onset_above_band_gap_eV": 0.07, "onset_of_direct_absorption_at_10_per_μm_eV": 6.3, "direct_absorption_at_589_nm_per_μm": 0, "efficiency_of_an_ideal_solar_cell_0.5_μm_thick_by_direct_absorption_percent": 0.0}, "ground_state": {"method": "r²SCAN+rVV10", "program": "dft", "energy_above_hull_meV_per_atom": 0, "magnetic_order": "none"}, "notes_on_the_results": {"notes": ["Every transition is moved up by 0.67 eV, which makes the least direct gap 5.54 eV, as in HSE06. That is also its band gap.", "The transition across r²SCAN+rVV10's least direct gap, at Γ, is allowed: its Kane energy 2|p|²/m is 2.03 eV, as a mean over polarisations. Another strong transition lies only 0.09 eV higher, and isn't counted.", "Some polarisation reaches 1 per μm at 5.55 eV, and at 5.83 eV all of them do, a spread of 0.28 eV. The first polarisation lies along b and the last nearly perpendicular to the bc plane, 90° apart.", "Up to 13 eV, the mean ε₂, smoothed, has a peak of 5.5 at 8.5 eV.", "Spin–orbit coupling, which is left out, narrows the least direct gap by 0.27 eV, and may move the onsets by as much.", "The onsets share the error of HSE06's gap. In our tests on crystals other than halides to which it gave 4 to 6 eV, HSE06 missed 14 measured band gaps by 0.4 eV on average, nearly always too narrow, and 28 edges of absorption by as much, either way."]}, "run_times": {"this_property": ["HSE06 single point with band energies (24 atoms, 24 k-points, bands at 5 k-points): 18 s on 16 vCPUs (AMD EPYC).", "r²SCAN+rVV10 single point with independent-particle optics, 2 runs (24 atoms, 72 k-points): 13 s (1 k-point for the optics, 43 empty bands) and 2.0 min (65 empty bands) on 16 vCPUs (AMD EPYC).", "Together these used 40 vCPU-minutes."]}}